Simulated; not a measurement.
{"formula": "Nd2NiO4", "space_group": "Cmce", "property": "refractive index and optical absorption", "method": {"name": "r²SCAN+U by independent particles, moved to HSE06's gap, without excitons, local fields, phonons or spin–orbit coupling", "program": "our DFT code", "known_error": "We have no test on magnets or with 4f electrons held in the core, and in our tests on 54 other crystals with direct gaps over 1.2 eV, it missed the refractive index measured below the gap by 3% on average."}, "notes": ["In a magnet one shift for all transitions is crude, and those within an ion's own shell, which colour many such crystals, are missing. The 4f electrons of Nd are held in the core, so every transition from or to them is missing, and the real crystal can absorb light below these onsets.", "The onsets share the error of HSE06's gap. In our tests on 44 magnetic insulators of 3d metals, HSE06 missed the measured gap, mostly an edge of absorption, by 0.7 eV on average, and was usually too wide.", "Coordinates of k are in the reciprocal axes of the conventional cell.", "The remaining notes are on the crystal's structure and ground state.", "Nd is calculated as trivalent, with its 4f electrons held in the core, so their moment and levels are left out. Its PAW file is pslibrary's, regenerated with an added f projector that was set by agreement with VASP.", "In our tests on oxides of divalent Mn or Ni, the gap in r²SCAN with a U was mostly too narrow, by up to 1.8 eV.", "r²SCAN+U can choose the wrong magnetic order, or give one to a crystal that really has none."], "structure": {"cell": {"a": 5.366, "b": 12.156, "c": 5.627}, "sites": [["Nd", "8f", 0, 0.1364, 0.4831], ["Ni", "4a", 0, 0, 0], ["O", "8e", 0.25, 0.4821, 0.25], ["O", "8f", 0, 0.1786, 0.0654]], "relaxed_in": "r²SCAN+U (U = 2.4 eV on Ni)", "starting_structure": "a measured one from the Crystallography Open Database"}, "values": {"refractive_index_at_long_wavelengths": 2.11, "electronic_permittivity": 4.47, "refractive_index_at_589_nm": 2.16, "refractive_index_at_589_nm_by_polarisation": {"along a": 2.11, "along b": 2.21, "along c": 2.16}, "birefringence_at_long_wavelengths": 0.1, "birefringence_at_589_nm": 0.105, "abbe_number": 33, "onset_of_direct_absorption_at_1_per_μm_eV": 4.35, "onset_above_band_gap_eV": 0.67, "onset_of_direct_absorption_at_10_per_μm_eV": 5.29, "direct_absorption_at_589_nm_per_μm": 0, "efficiency_of_an_ideal_solar_cell_0.5_μm_thick_by_direct_absorption_percent": 0.0}, "ground_state": {"method": "r²SCAN+U", "program": "our DFT code", "energy_above_hull_meV_per_atom": 28, "magnetic_order_without_4f_moments": "antiferromagnetic"}, "notes_on_the_results": {"notes": ["Every transition is moved up by 0.94 eV, which makes the least direct gap 4.30 eV, as in HSE06. The band gap in HSE06 is 3.68 eV, and without phonons nothing is absorbed between the two.", "The transition across r²SCAN+U's least direct gap, at the zone-boundary point k = (0, 1, 0.5), is weak: its Kane energy 2|p|²/m is 0.21 eV, as a mean over polarisations (0.64 along a, 0.00 along b and 0.00 along c). The first transition at that point whose mean Kane energy is 1 eV or more lies 0.86 eV higher.", "Some polarisation reaches 1 per μm at 4.31 eV, and at 4.87 eV all of them do, a spread of 0.55 eV. By axis, it is first reached at 4.31 eV along a, 4.87 eV along b and 4.58 eV along c.", "Up to 11 eV, the mean ε₂, smoothed, has peaks of 2.2 at 5.6 eV and 7.3 at 8.4 eV."]}, "run_times": {"this_property": ["Our DFT code, HSE06 single point with band energies (14 atoms, 36 k-points, bands at 5 k-points, spin-polarised): 3.0 min on 16 vCPUs (AMD EPYC).", "Our DFT code, r²SCAN+U single point with independent-particle optics, 2 runs (14 atoms, 200 k-points, spin-polarised): 37 s (1 k-point for the optics, 52 empty bands) and 6.7 min (71 empty bands) on 16 vCPUs (AMD EPYC).", "Together these used 2.7 vCPU-hours."]}}